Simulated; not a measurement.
{"formula": "Sr2Rh3Ir2B4", "space_group": "Fmmm", "property": "electric field gradients and quadrupole couplings", "method": {"name": "r²SCAN", "program": "dft", "known_error": "These runs use's own PAW data, which differ from the ground state's."}, "notes": ["The gradients are for atoms at rest. Vzz is the tensor's principal value of largest size. A coupling is the size of eQVzz/h, for the isotope's tabulated quadrupole moment Q (Stone, IAEA, INDC(NDS)-0833, 2021). A site's number counts its element's sites in the structure's order.", "Spin–orbit coupling is left out, which can move the gradients at and beside Ir. In our tests it moved some heavy elements' by next to nothing, and Bi's in Bi₂Se₃ by over half."], "caution": "Some of these results are doubtful; see the notes after them.", "values": {"sites": {"Sr": {"Vzz_1e21_V_per_m2": 9.13, "asymmetry": 0.97, "isotope": "87Sr", "quadrupole_coupling_size_MHz": 67.3, "highest_NQR_line_MHz": 10.3}, "Rh1": {"Vzz_1e21_V_per_m2": -9.26, "asymmetry": 0.96}, "Rh2": {"Vzz_1e21_V_per_m2": 5.35, "asymmetry": 0.56}, "Ir": {"Vzz_1e21_V_per_m2": 32.0, "asymmetry": 0.18, "Vzz_axis": "along b", "isotope": "191Ir", "quadrupole_coupling_size_MHz": 631, "highest_NQR_line_MHz": 317}, "B": {"Vzz_1e21_V_per_m2": 0.85, "asymmetry": 0.53, "isotope": "11B", "quadrupole_coupling_size_MHz": 0.832, "highest_NQR_line_MHz": 0.435}}}, "structure": {"cell": {"a": 5.532, "b": 10.112, "c": 11.29}, "sites": [["Sr", "8i", 0, 0, 0.3579], ["Rh", "4a", 0, 0, 0], ["Rh", "8e", 0.25, 0.25, 0], ["Ir", "8f", 0.25, 0.25, 0.25], ["B", "16m", 0, 0.1629, 0.1304]], "relaxed_in": "r²SCAN", "starting_structure": "a calculated one, made by putting other elements into a structure from the Materials Project or the Crystallography Open Database and relaxing it with the learned potential PET-OMat"}, "ground_state": {"method": "r²SCAN", "program": "dft", "energy_above_hull_meV_per_atom": 0, "magnetic_order": "none"}, "notes_on_the_results": {"notes": ["By Löwdin's projections in the DFT code, Ir's d orbitals hold 7.83 electrons, and dxy + dx²−y² − (dxz + dyz)/2 − dz² is −0.36, with z along the axis of Vzz. These counts move charge from anions to cations, so they compare only between sites with like neighbours, and to about 0.03 electron. A positive imbalance makes Vzz more positive, but uneven p orbitals, which aren't counted, often outweigh it.", "The gradient at Ir is less sure than the known error says.", "At Sr, Rh1, Rh2 and B, a coarser mesh of k-points may change the gradient by up to a quarter, or by 0.04 × 10²¹ V/m² where it is small.", "Where the asymmetry is near 1, Vzz's sign and axis say little."]}, "run_times": {"this_property": ["r²SCAN single point with electric field gradients (11 atoms, 1,372 k-points): 65 s on 4 vCPUs (Intel Xeon).", "r²SCAN single point with electric field gradients on a coarser k-mesh as a check (11 atoms, 640 k-points): 46 s on 4 vCPUs (Intel Xeon).", "r²SCAN single point (11 atoms, 640 k-points): 12 s on 16 vCPUs (AMD EPYC).", "Together these used 11 vCPU-minutes."]}}